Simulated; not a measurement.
{"material": "amorphous SiO₂/largely crystalline HfO₂ with an oxide layer of 75% B and 25% In", "family": "dipole layers between amorphous silica and largely crystalline hafnia", "design": {"dopant": "B", "codopant": "In", "share": 25}, "added_cations_1e14_per_cm2": {"B": 5.44, "In": 1.81}, "method": "Learned potentials made this structure. NEP89 quenched the two films, and PET-MAD relaxed them, and then, with every mass set to 25 u, melted the middle of the stack at 5000 K, held it at 3200 K for 4.5 ps, cooled it to 1400 K in 9 ps and then to 100 K, and relaxed it. r²SCAN at 500 eV (PAW, Γ point, dipole correction) then relaxed it for up to 12 steps, towards 0.12 eV/Å. Atoms tagged 0 stayed where the potentials put them, and those tagged 2 moved as one body. The undoped stacks' and crystalline oxides' values were calculated beforehand in the DFT code, with the same PAW files. A threshold shift is the vacuum step of a blank, which is the same stack with a layer of HfO₂, less this stack's.", "check_against_measurements": "This method missed its check: for six elements, differences between mean shifts were 0.32 V off, where 0.25 was allowed and predicting no change gives 0.44. That supports a large change's direction, and not its size. The other quantities are unchecked. No measured shift was compared for B. No measured shift was compared for In.", "limits": "There is no silicon channel, gate metal or fixed charge, and the layer was put at the interface by hand. The potentials have no explicit long-range electrostatics. PET-MAD's energies favour large dipoles more than r²SCAN's do, so it probably exaggerates differences between layers. The slab's free faces can set its gap. The melt's height is fixed by an assumed volume for each oxide, which the added thickness mostly repeats.", "note": "This is one small glass. Its step scatters from glass to glass by 0.6 to 1.2 V, depending on the layer, so only the mean of many is a prediction. A state's shares are as the DFT code divides it among the atoms, and another division would give other shares.", "zero_of_the_shifts": "The blank only adds HfO₂ to HfO₂, which should shift nothing, yet its vacuum step lies 0.26 ± 0.05 V from that of the stack with no layer, for an unknown cause. So the zero of these shifts is unsure by about that much, and those from the blank were mostly more negative than the measured ones. This layer's mean shift is negative from the blank and positive from the stack with no layer, so the calculation doesn't show which way it moves a threshold.", "threshold_shift_of_all_cells_V": {"mean": -0.153, "standard_error": 0.076, "cells": 126, "mean_from_the_stack_with_no_layer": 0.111}, "r2SCAN": {"vacuum_step_hafnia_less_silica_eV": -1.462, "slab_gap_eV": 3.616, "highest_filled_state_shares": {"Si": 0.0, "O": 0.96, "Hf": 0.04, "B": 0.0, "In": 0.0}, "lowest_empty_state_shares": {"Si": 0.0, "O": 0.49, "Hf": 0.09, "B": 0.02, "In": 0.4}, "threshold_shift_V": 0.5, "largest_force_left_eV_per_angstrom": 0.192, "dopants": {"B": {"effective_coordination_number": 3.05, "oxygen_bond_angstrom": 1.39, "share_of_its_oxygens_on_Si": 0.24, "share_of_its_oxygens_on_Hf": 0.65}, "In": {"effective_coordination_number": 4.59, "oxygen_bond_angstrom": 2.139, "share_of_its_oxygens_on_Si": 0.3, "share_of_its_oxygens_on_Hf": 0.5}}, "Si_O_Si_bridges": 43, "oxygens_on_one_Si": 10, "O_O_bonds": 0}, "structure_from_the_learned_potentials": {"cell_angstrom": [10.5, 10.5, 29.0], "elements": "Si O Si O O Si Si O Si O O O O Si O Si O O O O Si O Si O O Si Si Si O O O O Si O O Si O O O Si O O O Si O Si O O O O O O O Si Si O O O O O O O Si Si Si O Si O O Si O O Hf Hf Hf Hf Hf O O O Hf Hf O Hf Hf O O O O O O Hf O O O O O O Hf Hf O Hf O O O O O O Hf O O O Hf O Hf O Hf Hf O O O O O Hf O Hf O O O O O Hf Hf O Hf Hf O O O O O O O O B In O O B O O B B O O O O O B In B O O O", "tags": "11110010100100000000010111100001010100101010001010110011000111111111001122212222211122112112121211111212111212122212112122121212122112212111212211111111111111111111", "positions_angstrom": [[6.935, 4.744, 9.227], [5.842, 2.705, 11.629], [1.635, 1.125, 11.914], [0.614, 2.276, 12.393], [0.617, 8.298, 5.898], [5.634, 7.336, 8.578], [7.302, 3.423, 11.957], [6.863, 6.361, 9.028], [0.018, 9.224, 12.076], [8.092, 10.269, 7.974], [0.619, 5.64, 6.033], [5.08, 8.052, 9.886], [3.835, 1.949, 5.407], [0.667, 4.243, 6.863], [4.625, 6.351, 7.752], [8.202, 0.136, 6.379], [4.425, 3.103, 7.649], [7.179, 9.641, 5.567], [0.771, 4.534, 8.462], [8.822, 2.155, 8.608], [4.677, 1.736, 8.487], [5.408, 4.367, 9.622], [8.435, 2.931, 7.241], [2.708, 9.121, 9.91], [9.836, 4.994, 12.896], [4.48, 6.331, 16.79], [4.721, 3.405, 10.71], [1.352, 7.004, 6.493], [7.817, 1.752, 6.256], [5.42, 7.312, 5.406], [9.778, 3.491, 6.541], [0.114, 9.133, 10.443], [3.579, 0.453, 6.05], [8.224, 2.122, 12.354], [2.006, 3.444, 6.431], [3.928, 8.592, 10.865], [9.753, 10.49, 5.899], [1.272, 7.04, 8.127], [3.502, 7.28, 11.739], [5.799, 8.831, 5.972], [4.535, 9.645, 11.916], [2.869, 7.014, 5.945], [3.999, 4.512, 11.768], [7.788, 0.97, 9.022], [6.238, 1.427, 8.811], [0.658, 9.84, 6.395], [7.766, 4.181, 10.542], [2.009, 0.063, 5.841], [0.099, 6.149, 10.496], [0.725, 9.852, 8.004], [7.939, 0.379, 10.475], [9.204, 10.051, 12.535], [3.978, 0.544, 7.628], [3.627, 3.347, 6.253], [2.977, 5.786, 11.476], [1.487, 0.863, 10.28], [5.976, 8.555, 7.565], [4.214, 4.76, 5.654], [7.401, 4.099, 7.764], [9.466, 2.111, 15.002], [10.495, 7.685, 12.64], [3.98, 2.197, 9.912], [0.191, 6.121, 12.149], [1.124, 5.883, 9.268], [7.988, 0.507, 12.074], [0.718, 5.135, 15.449], [1.276, 9.882, 9.577], [1.735, 5.604, 12.483], [4.566, 9.791, 5.489], [4.319, 6.324, 6.149], [7.013, 4.383, 13.2], [2.587, 5.63, 9.924], [6.788, 4.38, 22.062], [9.375, 2.627, 23.161], [4.125, 9.629, 23.154], [2.709, 0.985, 18.18], [9.377, 9.626, 23.158], [8.228, 0.88, 23.586], [5.379, 6.128, 21.578], [2.657, 6.129, 21.773], [1.541, 4.38, 22.065], [7.552, 7.252, 18.129], [4.235, 2.87, 14.24], [0.111, 2.571, 19.464], [9.374, 6.126, 23.16], [5.419, 4.382, 23.537], [9.487, 0.804, 19.29], [1.225, 4.29, 19.967], [0.169, 7.882, 23.527], [10.262, 10.282, 15.076], [8.738, 0.46, 16.622], [1.542, 7.88, 22.057], [3.453, 6.906, 17.935], [8.227, 4.38, 23.589], [8.379, 5.558, 18.673], [0.168, 4.375, 23.535], [0.864, 7.447, 16.402], [4.204, 7.709, 15.792], [2.604, 8.623, 17.121], [2.296, 3.728, 16.479], [4.203, 1.215, 19.526], [6.79, 7.875, 22.059], [8.185, 7.865, 16.315], [2.654, 2.632, 21.777], [6.754, 0.789, 19.922], [3.103, 1.647, 12.438], [3.926, 5.046, 15.99], [0.13, 2.622, 21.579], [5.055, 3.07, 19.25], [7.909, 6.126, 21.767], [3.52, 9.444, 18.689], [5.376, 2.638, 21.578], [6.792, 0.88, 22.059], [2.654, 9.63, 21.766], [0.147, 9.583, 19.518], [5.418, 0.881, 23.526], [0.081, 3.374, 13.929], [5.347, 9.862, 19.458], [8.228, 7.872, 23.586], [9.244, 8.6, 18.517], [7.904, 2.631, 21.772], [2.978, 7.883, 23.584], [1.431, 0.866, 19.889], [4.125, 2.631, 23.163], [1.442, 7.836, 19.844], [1.539, 0.879, 22.059], [6.178, 10.326, 17.546], [2.978, 0.878, 23.585], [5.981, 6.328, 17.258], [0.127, 9.631, 21.573], [5.419, 7.88, 23.53], [7.716, 1.303, 18.228], [9.769, 8.948, 16.489], [2.978, 4.383, 23.594], [4.126, 6.13, 23.163], [2.314, 5.894, 19.416], [5.377, 9.625, 21.57], [1.027, 9.801, 17.674], [1.695, 2.82, 14.93], [6.793, 4.21, 19.872], [0.134, 6.125, 21.58], [1.178, 2.435, 17.767], [0.168, 0.875, 23.533], [7.901, 9.627, 21.777], [0.901, 6.021, 16.431], [5.192, 0.025, 15.769], [6.521, 8.19, 19.616], [6.677, 10.412, 12.767], [9.526, 0.858, 15.498], [4.716, 0.651, 13.84], [1.308, 10.131, 12.545], [5.342, 10.027, 12.997], [4.927, 7.746, 14.531], [8.746, 3.216, 18.872], [3.69, 2.594, 17.467], [5.35, 9.013, 14.216], [5.202, 6.648, 13.875], [3.863, 4.668, 19.326], [7.949, 4.357, 19.126], [5.12, 4.63, 13.906], [3.98, 1.794, 13.477], [6.366, 2.642, 17.808], [1.4, 5.42, 17.602], [3.21, 10.399, 16.368]]}, "structure_after_r2SCAN": {"cell_angstrom": [10.5, 10.5, 29.0], "elements": "Si O Si O O Si Si O Si O O O O Si O Si O O O O Si O Si O O Si Si Si O O O O Si O O Si O O O Si O O O Si O Si O O O O O O O Si Si O O O O O O O Si Si Si O Si O O Si O O Hf Hf Hf Hf Hf O O O Hf Hf O Hf Hf O O O O O O Hf O O O O O O Hf Hf O Hf O O O O O O Hf O O O Hf O Hf O Hf Hf O O O O O Hf O Hf O O O O O Hf Hf O Hf Hf O O O O O O O O B In O O B O O B B O O O O O B In B O O O", "tags": "11110010100100000000010111100001010100101010001010110011000111111111001122212222211122112112121211111212111212122212112122121212122112212111212211111111111111111111", "positions_angstrom": [[6.926, 4.748, 9.216], [5.811, 2.742, 11.634], [1.549, 1.046, 11.802], [0.466, 2.174, 12.165], [0.617, 8.298, 5.898], [5.634, 7.336, 8.578], [7.295, 3.414, 11.945], [6.863, 6.361, 9.028], [-0.034, 9.138, 12.036], [8.092, 10.269, 7.974], [0.619, 5.64, 6.033], [5.079, 8.019, 9.903], [3.835, 1.949, 5.407], [0.667, 4.243, 6.863], [4.625, 6.351, 7.752], [8.202, 0.136, 6.379], [4.425, 3.103, 7.649], [7.179, 9.641, 5.567], [0.771, 4.534, 8.462], [8.822, 2.155, 8.608], [4.677, 1.736, 8.487], [5.398, 4.377, 9.604], [8.435, 2.931, 7.241], [2.707, 9.066, 9.871], [9.764, 4.841, 12.736], [4.518, 6.079, 16.535], [4.701, 3.425, 10.684], [1.352, 7.004, 6.493], [7.817, 1.752, 6.256], [5.42, 7.312, 5.406], [9.778, 3.491, 6.541], [0.108, 9.038, 10.406], [3.579, 0.453, 6.05], [8.223, 2.109, 12.336], [2.006, 3.444, 6.431], [3.918, 8.588, 10.86], [9.753, 10.49, 5.899], [1.272, 7.04, 8.127], [3.452, 7.298, 11.748], [5.799, 8.831, 5.972], [4.508, 9.686, 11.868], [2.869, 7.014, 5.945], [3.98, 4.533, 11.746], [7.788, 0.97, 9.022], [6.238, 1.427, 8.811], [0.658, 9.84, 6.395], [7.738, 4.183, 10.542], [2.009, 0.063, 5.841], [0.07, 6.13, 10.459], [0.725, 9.852, 8.004], [7.895, 0.38, 10.469], [9.149, 9.982, 12.448], [3.978, 0.544, 7.628], [3.627, 3.347, 6.253], [2.938, 5.806, 11.469], [1.467, 0.795, 10.184], [5.976, 8.555, 7.565], [4.214, 4.76, 5.654], [7.401, 4.099, 7.764], [9.295, 1.686, 14.811], [10.408, 7.601, 12.624], [3.976, 2.202, 9.907], [0.126, 6.032, 12.107], [1.118, 5.883, 9.256], [7.947, 0.477, 12.062], [0.693, 4.732, 15.085], [1.268, 9.801, 9.548], [1.688, 5.593, 12.451], [4.566, 9.791, 5.489], [4.319, 6.324, 6.149], [7.036, 4.282, 13.268], [2.58, 5.644, 9.915], [6.708, 3.974, 21.694], [9.295, 2.221, 22.792], [4.045, 9.223, 22.785], [2.597, 0.569, 17.812], [9.297, 9.221, 22.79], [8.148, 0.474, 23.218], [5.299, 5.722, 21.209], [2.577, 5.723, 21.405], [1.461, 3.974, 21.696], [7.584, 6.838, 17.819], [3.863, 2.937, 14.144], [0.087, 2.178, 19.086], [9.294, 5.72, 22.792], [5.339, 3.977, 23.169], [9.443, 0.396, 18.946], [1.146, 3.901, 19.606], [0.088, 7.476, 23.158], [10.256, 9.895, 14.801], [8.677, -0.074, 16.329], [1.461, 7.474, 21.688], [3.497, 6.552, 17.711], [8.147, 3.974, 23.22], [8.397, 5.134, 18.366], [0.088, 3.969, 23.166], [0.896, 7.018, 16.072], [4.272, 7.496, 15.635], [2.602, 8.244, 16.817], [2.408, 3.287, 15.929], [4.128, 0.844, 19.103], [6.71, 7.469, 21.69], [8.227, 7.355, 15.99], [2.574, 2.226, 21.408], [6.657, 0.446, 19.581], [2.993, 1.591, 12.325], [3.922, 4.864, 15.664], [0.05, 2.216, 21.21], [5.076, 2.613, 18.886], [7.829, 5.72, 21.398], [3.431, 9.06, 18.418], [5.295, 2.232, 21.209], [6.711, 0.474, 21.69], [2.574, 9.225, 21.397], [0.108, 9.16, 19.162], [5.337, 0.475, 23.157], [-0.174, 3.092, 13.757], [5.29, 9.445, 19.091], [8.148, 7.467, 23.218], [9.208, 8.181, 18.184], [7.824, 2.226, 21.404], [2.898, 7.478, 23.215], [1.355, 0.474, 19.541], [4.045, 2.225, 22.795], [1.379, 7.402, 19.466], [1.459, 0.474, 21.691], [6.13, 9.907, 17.265], [2.898, 0.472, 23.216], [6.012, 5.92, 16.978], [0.047, 9.225, 21.205], [5.339, 7.474, 23.161], [7.701, 0.826, 17.892], [9.768, 8.484, 16.137], [2.897, 3.977, 23.226], [4.046, 5.724, 22.794], [2.292, 5.448, 19.036], [5.297, 9.22, 21.202], [0.979, 9.409, 17.341], [1.409, 2.305, 14.661], [6.766, 3.757, 19.462], [0.054, 5.719, 21.211], [1.264, 2.122, 17.454], [0.088, 0.469, 23.164], [7.821, 9.221, 21.408], [0.953, 5.599, 16.073], [5.035, 0.402, 15.784], [6.49, 7.79, 19.274], [6.644, 10.416, 12.774], [9.454, 0.418, 15.233], [4.698, 0.783, 13.764], [1.257, 10.063, 12.464], [5.296, 10.023, 12.996], [4.989, 7.738, 14.377], [8.704, 2.775, 18.452], [3.752, 1.975, 16.799], [5.219, 9.067, 14.158], [5.321, 6.668, 13.685], [3.789, 4.107, 18.872], [7.94, 3.922, 18.741], [5.113, 4.617, 13.808], [3.804, 1.786, 13.386], [6.293, 2.122, 17.326], [1.51, 4.977, 17.192], [3.136, 10.011, 16.073]]}, "run_times": ["melt and quench of 2 cells with the learned potential PET-MAD, 64 runs (164 atoms): 2,029 to 5,369 s each on 4 vCPUs (AMD EPYC, Intel Xeon).", "r²SCAN relaxation, 127 runs (164 atoms): 110 to 740 s each on 16 vCPUs (AMD EPYC, Intel Xeon).", "HSE06 single point, 4 runs (164 atoms): 589 to 679 s each on 16 vCPUs (AMD EPYC)."]}